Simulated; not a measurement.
{"formula": "PdAu14Sb", "space_group": "Amm2", "property": "orbital make-up of the electronic states", "method": {"name": "r²SCAN, with Löwdin's projections of the states", "program": "our DFT code", "known_error": "In our tests on 61 crystals, our DFT code and VASP agreed within 0.05 eV on a centre and 1 point on a share nine times in ten, but another choice of orbitals often changes a share by 10 to 60% of itself, and typically moves a centre by 0.1 eV, or by 0.3 for an early metal's d and 0.7 for a metal's p."}, "notes": ["Our DFT code projects the states on free atoms' orbitals, made orthogonal by Löwdin's method, and our own script averages over energy, so counts and shares are approximate.", "A shell's centre is the mean energy of the middle 80% of its filled states, over all its element's atoms, and its marks are the means around their 10% and 90% points. Its count includes its share of the bonds, so a formally empty shell has one too.", "Energies are from the Fermi level, and states are counted down to −12 eV, or −17 for Sb 5s and Sb 5p. A shell may have gaps between its marks, so its centre is a mean and needn't be a level. Weight in a distant band can pull a mark far out, and the centre too.", "Densities of states are of both spins, and are converged to about 5%, except beside narrow peaks and in dips. Those at the Fermi level are averaged over about 0.1 eV, so beside a steep edge they take in its tail.", "These states are calculated without spin–orbit coupling, which would split Au 5d and Sb 5p."], "caution": "Some of these results are doubtful; see the notes after them.", "structure": {"cell": {"a": 9.7, "b": 5.732, "c": 10.216}, "sites": [["Pd", "2a", 0, 0, 0], ["Au", "2b", 0.5, 0, 0.1667], ["Au", "2b", 0.5, 0, 0.6684], ["Au", "4c", 0.2463, 0, 0.8337], ["Au", "4c", 0.2547, 0, 0.331], ["Au", "4d", 0, 0.2482, 0.2494], ["Au", "4e", 0.5, 0.2489, 0.917], ["Au", "8f", 0.2522, 0.2481, 0.0827], ["Sb", "2a", 0, 0, 0.4997]], "relaxed_in": "r²SCAN", "starting_structure": "a calculated one from the Alexandria database"}, "values": {"filled_shells": {"Pd 4d": {"electrons_per_atom": 9.5, "centre_eV": -2.48, "lower_mark_eV": -5.0, "upper_mark_eV": -1.3}, "Au 5d": {"electrons_per_atom": 9.8, "centre_eV": -4.33, "lower_mark_eV": -6.4, "upper_mark_eV": -2.3}, "Sb 5s": {"electrons_per_atom": 1.8, "centre_eV": -9.63, "lower_mark_eV": -11.6, "upper_mark_eV": -2.0}, "Sb 5p": {"electrons_per_atom": 3.4, "centre_eV": -4.59, "lower_mark_eV": -7.5, "upper_mark_eV": -0.6}}, "states_at_the_fermi_level_per_eV_per_atom": 0.34, "mean_states_per_eV_per_atom_in_ranges_from_the_fermi_level": {"−1.5 to 0 eV": 0.34, "−0.3 to 0 eV": 0.31, "0 to 0.3 eV": 0.34, "0 to 1.5 eV": 0.29}, "shares_at_the_fermi_level_percent": {"Au 5d": 25, "Sb 5p": 12, "Pd 4d": 7, "Sb 5s": 2, "the rest": 54}, "states_at_the_fermi_level_per_eV_per_atom_of_its_element": {"Pd 4d": 0.37, "Au 5d": 0.097, "Sb 5s": 0.087, "Sb 5p": 0.64}}, "ground_state": {"method": "r²SCAN", "program": "our DFT code", "energy_above_hull_meV_per_atom": 52, "magnetic_order": "none"}, "notes_on_the_results": {"notes": ["Within 1.5 eV of the Fermi level the density of states, per eV and atom and averaged over about 0.1 eV, is highest (0.53) at the lower end of that range. Within 1.5 eV of the Fermi level it is lowest (0.25) at −0.60 eV.", "The rest of the states lies in shells that aren't named, such as most elements' outer s, or in no orbital, as between the atoms. At the Fermi level it is so large that the named shells are a poor description. Most metals' empty p shells aren't projected on, so their neighbours' counts and shares take in part of that weight."]}, "run_times": {"this_property": ["Our DFT code, r²SCAN single point with density of states (16 atoms, 196 k-points, 1,183-point k-mesh for the density of states): 2.0 min on 16 vCPUs (Intel Xeon)."]}}